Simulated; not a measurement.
{"series": "Loss of Et from GaEtZ2 as a radical, in the gas", "what_changes": "the ligand Z, which stays", "about": "These values are gathered from the members' own records, and the series may have further members that aren't given here. A pair of members is compared in the methods that have both. The methods disagree on it if two put it in opposite orders, each by more than any stated margin, and it's otherwise too close to tell if one is within that margin. Signs are counted likewise. A percentage is null where the mean size is within the margin. Agreement between methods doesn't show that they're right.", "quantities": [{"quantity": "the reaction's enthalpy at 298 K, in kJ/mol", "methods_and_checks": ["Single points, in Gaussian bases, on PBE0-D3(BJ) structures, with shared vibrational and spin–orbit terms. CCSD(T) is in a triple-zeta basis, with MP2's correction to quadruple zeta. A member may never have been made. The check that follows covers only the members that are marked as within it. On 36 measured main-group bond enthalpies (nearly all to H, halogens or alkyls, and none of them to Ga or In), ωB97M-V is off by a mean of 10 kJ/mol (3.1%), and passes the marks that were set beforehand."], "members": [{"member": "GaH2Et (Z = H)", "ωB97M-V": 294.5, "PBE0-D3(BJ)": 284.2, "r²SCAN-D4": 270.1, "ωB97M(2)": 301.4, "CCSD(T)": 300.8}, {"member": "GaMe2Et (Z = Me)", "ωB97M-V": 294.9, "PBE0-D3(BJ)": 283.2, "r²SCAN-D4": 268.6, "ωB97M(2)": 301.0, "CCSD(T)": 300.9}, {"member": "GaEt3 (Z = Et)", "ωB97M-V": 293.1, "PBE0-D3(BJ)": 279.8, "r²SCAN-D4": 265.5, "ωB97M(2)": 298.5, "CCSD(T)": 298.2}, {"member": "GaEtCl2 (Z = Cl)", "ωB97M-V": 296.2, "PBE0-D3(BJ)": 285.5, "r²SCAN-D4": 271.1, "ωB97M(2)": 303.9, "CCSD(T)": 304.8}], "agreement": {"margin": 4.0, "all methods": {"on_each_member's_sign": {"agree": 4, "disagree": 0}, "on_each_pair's_order": {"agree": 0, "disagree": 0, "too_close_to_tell": 6}}, "PBE0-D3(BJ) against ωB97M-V": {"on_each_member's_sign": {"agree": 4, "disagree": 0}, "on_each_pair's_order": {"agree": 0, "disagree": 0, "too_close_to_tell": 6}, "mean_difference": -11.5, "mean_absolute_difference_as_percent_of_the_mean_size": 3.9, "mean_absolute_difference_in_changes_between_members_as_percent_of_their_mean_size": null}, "r²SCAN-D4 against ωB97M-V": {"on_each_member's_sign": {"agree": 4, "disagree": 0}, "on_each_pair's_order": {"agree": 0, "disagree": 0, "too_close_to_tell": 6}, "mean_difference": -25.8, "mean_absolute_difference_as_percent_of_the_mean_size": 8.8, "mean_absolute_difference_in_changes_between_members_as_percent_of_their_mean_size": null}, "ωB97M(2) against ωB97M-V": {"on_each_member's_sign": {"agree": 4, "disagree": 0}, "on_each_pair's_order": {"agree": 0, "disagree": 0, "too_close_to_tell": 6}, "mean_difference": 6.52, "mean_absolute_difference_as_percent_of_the_mean_size": 2.2, "mean_absolute_difference_in_changes_between_members_as_percent_of_their_mean_size": null}, "CCSD(T) against ωB97M-V": {"on_each_member's_sign": {"agree": 4, "disagree": 0}, "on_each_pair's_order": {"agree": 0, "disagree": 0, "too_close_to_tell": 6}, "mean_difference": 6.5, "mean_absolute_difference_as_percent_of_the_mean_size": 2.2, "mean_absolute_difference_in_changes_between_members_as_percent_of_their_mean_size": null}}}, {"quantity": "the length of the bond that breaks, in Å", "methods_and_checks": ["Relaxed in PBE0-D3(BJ), in the DFT code. On 33 measured gas-phase bond lengths, PBE0-D3(BJ) is off by a mean of 0.009 Å (0.5%), and passes the marks that were set beforehand."], "members": [{"member": "GaH2Et (Z = H)", "PBE0-D3(BJ)": 1.962}, {"member": "GaMe2Et (Z = Me)", "PBE0-D3(BJ)": 1.971}, {"member": "GaEt3 (Z = Et)", "PBE0-D3(BJ)": 1.974}, {"member": "GaEtCl2 (Z = Cl)", "PBE0-D3(BJ)": 1.943}]}]}